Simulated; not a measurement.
{"formula": "Sc2Co5SnSi2", "space_group": "P4/mbm", "property": "orbital make-up of the electronic states", "method": {"name": "r²SCAN, with Löwdin's projections of the states", "program": "our DFT code", "known_error": "In our tests on 61 crystals, our DFT code and VASP agreed within 0.05 eV on a centre and 1 point on a share nine times in ten, but another choice of orbitals often changes a share by 10 to 60% of itself, and typically moves a centre by 0.1 eV, or by 0.3 for an early metal's d and 0.7 for a metal's p."}, "notes": ["Our DFT code projects the states on free atoms' orbitals, made orthogonal by Löwdin's method, and our own script averages over energy, so counts and shares are approximate.", "A shell's centre is the mean energy of the middle 80% of its filled states, over all its element's atoms, and its marks are the means around their 10% and 90% points. Its count includes its share of the bonds, so a formally empty shell has one too.", "Energies are from the Fermi level, and states are counted down to −12 eV, or −17 for Sc 3d, Sn 5s, Sn 5p and Si 3p. A shell may have gaps between its marks, so its centre is a mean and needn't be a level. Weight in a distant band can pull a mark far out, and the centre too.", "Densities of states are of both spins, and are converged to about 5%, except beside narrow peaks and in dips. Those at the Fermi level are averaged over about 0.1 eV, so beside a steep edge they take in its tail.", "The rest of the states lies in shells that aren't named, such as most elements' outer s, or in no orbital, as between the atoms. Most metals' empty p shells aren't projected on, so their neighbours' counts and shares take in part of that weight.", "The d shell of Sc is wide enough to take in part of the neighbours' states, so its weight in the filled states and at the Fermi level can be too high.", "These states are calculated without spin–orbit coupling, which would split Sn 5p.", "The remaining notes are on the crystal's structure and ground state.", "r²SCAN puts the magnetic metals Cr, Fe and Co too low in energy beside many of their compounds, so one that has been made can seem unstable, most of all where that element is among its competing phases.", "r²SCAN can give a metal moments that are too large, or that the real one lacks, and can choose the wrong order."], "caution": "The crystal's structure or ground state is in some doubt; see the notes after the results.", "values": {"filled_shells": {"Sc 3d": {"electrons_per_atom": 1.9, "centre_eV": -2.23, "lower_mark_eV": -6.0, "upper_mark_eV": -0.6}, "Co 3d": {"electrons_per_atom": 8.0, "centre_eV": -2.0, "lower_mark_eV": -3.8, "upper_mark_eV": -0.8}, "Sn 5s": {"electrons_per_atom": 1.4, "centre_eV": -8.24, "lower_mark_eV": -10.3, "upper_mark_eV": -4.3}, "Sn 5p": {"electrons_per_atom": 3.0, "centre_eV": -3.77, "lower_mark_eV": -6.9, "upper_mark_eV": -1.5}, "Si 3p": {"electrons_per_atom": 3.1, "centre_eV": -4.31, "lower_mark_eV": -6.7, "upper_mark_eV": -1.7}}, "states_at_the_fermi_level_per_eV_per_atom": 0.33, "mean_states_per_eV_per_atom_in_ranges_from_the_fermi_level": {"−1.5 to 0 eV": 1.15, "−0.3 to 0 eV": 0.39, "0 to 0.3 eV": 0.31, "0 to 1.5 eV": 0.6}, "shares_at_the_fermi_level_percent": {"Co 3d": 42, "Sc 3d": 22, "Si 3p": 9, "Sn 5p": 3, "Sn 5s": 1, "the rest": 22}, "states_at_the_fermi_level_per_eV_per_atom_of_its_element": {"Sc 3d": 0.36, "Co 3d": 0.28, "Sn 5s": 0.025, "Sn 5p": 0.1, "Si 3p": 0.15}}, "structure": {"cell": {"a": 9.264, "c": 3.205}, "sites": [["Sc", "4g", 0.177, 0.677, 0], ["Co", "2c", 0, 0.5, 0.5], ["Co", "8j", 0.0639, 0.2185, 0.5], ["Sn", "2a", 0, 0, 0], ["Si", "4g", 0.3819, 0.8819, 0]], "relaxed_in": "r²SCAN", "starting_structure": "a calculated one from the Alexandria database"}, "ground_state": {"method": "r²SCAN", "program": "our DFT code", "energy_above_hull_meV_per_atom": 84, "magnetic_order": "ferromagnetic", "kind_of_order_is_decided_in_this_method": false}, "notes_on_the_results": {"notes": ["Within 1.5 eV of the Fermi level the density of states, per eV and atom and averaged over about 0.1 eV, is highest (2.01) at the lower end of that range. Within 1.5 eV of the Fermi level it is lowest (0.30) at +0.10 eV.", "The remaining notes are on the crystal's structure and ground state.", "The search of magnetic orders also led to another form, with space group P4/mbm and 13.74 Å³ per atom, which is 4 meV per atom lower.", "The magnetic order is undecided, since the lowest states are too close to rank with confidence."]}, "run_times": {"this_property": ["Our DFT code, r²SCAN single point with density of states (20 atoms, 176 k-points, 980-point k-mesh for the density of states, spin-polarised): 2.0 min on 16 vCPUs (Intel Xeon)."]}}